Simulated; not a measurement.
{"film": "amorphous In–Ga–Zn oxide (In:Ga:Zn = 2:1:2)", "defect": "one H in an oxygen vacancy", "method": "Plane-wave PAW DFT in VASP 6.6.1, with the potentials In_d, Ga_d_GW, Zn, O and H, at 450 eV, in a periodic amorphous cell of about 72 metal atoms, made self-consistent at the one k-point (¼, ¼, ¼). Each run begins with a rough one in PBEsol, which in a charged cell gives a BRMIX warning, as it starts from neutral atoms. Every run is a single point at a structure that r²SCAN relaxed in our DFT code, in a cell that a learned potential had quenched. A defect's structure is a minimum from a search about one site. It needn't be the lowest there, nor its charge the stable one. The cell has one defect for about 100 O, and a uniform background cancels any charge. Its O are matched to the perfect film's by the least movement, which also names any vacant site, and a distance from the defect is from the nearest of that site and its H. r²SCAN and LAK are meta-GGAs, and HSE06 is a screened hybrid. A shift is a core electron's binding energy, as XPS sees it, less its element's mean in the perfect cell. An initial-state shift has no hole, and is that of the depth of r²SCAN's 1s level, for the metals too. A shift with the hole comes from the cost in total energy of taking an electron from one atom's O 1s, In 3d, Ga 2p or Zn 2p shell and out of the cell, while the valence electrons relax, without spin, and the atoms and the other core electrons are held. That cost less the 1s level's depth is set against its mean over eight O, or two atoms of that metal, drawn at random from the perfect cell, and the difference is added to the initial-state shift. A defect's cell is aligned with the perfect one on the levels of the half of the atoms that lie furthest from the defect. The atoms described are any hydroxyl's O, the nearest metal to any H on metal and, where electrons are trapped, the nearby metal or pair of metals whose spheres gain most s electrons in r²SCAN. Beside an H, those must also match the metals that hold the electrons in our DFT code. If that leaves no O or no metal, the most changed one is added, which is that within 4 Å whose 1s level the defect moves most, up or down. In, Ga and Zn count as bonded to O within 2.65, 2.35 and 2.5 Å, and to H within 2.45, 2.2 and 2.25, and H to O within 1.3.", "film's_making": "The film is modelled by 7 cubic, periodic and stoichiometric cells of 161 atoms, with no surface and no hydrogen of their own. A learned potential cooled each from a melt, at 10 K/ps from 1,900 to 700 K, at no pressure. 1 more of this film's cells was dropped for beginning to crystallise. r²SCAN relaxed the cells to zero pressure, though a cube keeps a shear stress of about 1 GPa, and aged them: it put a vacancy (neutral, and +2) or a proton at each O, or a hydride beside each metal atom, relaxed, undid that and relaxed again, and kept any form that was over 0.04 eV lower with no O–O or metal–metal bond. A wider search can still find lower ones. A sputtered or ALD film isn't made so, and its structure may differ.", "known_errors": "An initial-state shift can have the wrong sign beside a defect: in our first 450 or so defects, r²SCAN's hole added 0.4 to 1.0 eV at a hydroxyl, and took 0.3 to 1.0 eV from a metal with trapped electrons, 0.2 ± 0.1 from a hydride's metal and 0.1 ± 0.2 from an O beside a vacancy. Beside a charged defect that was alone, with no free carriers, the shifts would be roughly 0.2 eV higher for each positive charge and lower for each negative one, which can be 100% of them, and that isn't added. The few drawn atoms leave the zero of the shifts with a hole unsure by about 0.04 eV, or 8% of a shift of 0.5 eV. In five defects' cells, a cutoff of 600 eV or four k-points moved r²SCAN's shifts by at most 0.01 eV, or 2% of their mean size. Between gases, such shifts were within about 5% of those of PySCF with all electrons, though each metal had only two or three gases. No larger cell was tried, and no second code has repeated a film.", "lab_check": "Against hydroxyls' measured O 1s shifts in eight crystalline hydroxides and oxyhydroxides, r²SCAN's were 14% (0.16 eV) off on average, mostly too small, which passes our bar of 25%. LAK's and HSE06's were 12% off. In amorphous InGaZnO₄, ZnGa₂O₄ and ZnAl₂O₄, seven separations of O 1s from a metal's line, less the same in that metal's own oxide, were 92% (0.23 eV) off in r²SCAN, which misses that bar, though the sources themselves scatter by 0.1 to 0.3 eV. The shifts of metal–metal bonds in GaSe and InSe had the right sign and were 33% too small, but are too few for a test. No shift at a vacancy or a hydride was checked.", "series": "XPS shifts: single H atoms in oxygen vacancies in amorphous In–Ga–Zn oxide (In:Ga:Zn = 2:1:2)", "cell": {"name": "cell 5, site 114", "atoms_with_no_defect": "In28 Ga14 Zn28 O91", "side_Å": 12.76, "film's_density_g/cm³": 6.03}, "charge": "+1", "hydrogen_is": "H on metal", "metals_about_the_vacant_site_in_the_perfect_film": "Ga2Zn", "atoms_within_4_Å_of_the_defect_or_described_below,_by_their_numbers_in_this_cell,_xyz_in_Å": "the vacant site: 0.34 0.25 -0.27; H 160: 0.00 0.00 0.00; Ga 33: -0.03 1.26 0.99; Zn 46: -1.22 -0.92 -1.05; O 124: 0.48 2.80 0.09; Ga 28: 1.92 2.33 -1.18; O 83: -0.62 -0.04 -2.87; O 146: 1.11 0.88 2.40; Zn 50: 1.27 -2.47 -0.25; O 88: -2.34 -1.48 0.61; O 122: 2.28 -1.41 1.01; O 153: -1.64 1.59 1.86; O 108: -2.24 1.73 -1.08; O 86: 1.62 -1.78 -2.15; O 101: -0.54 -2.85 -0.93; O 111: 3.10 1.55 0.23; In 17: 0.90 -1.24 2.71; Zn 66: -2.66 -0.17 1.92; O 90: 2.63 1.20 -2.48; Ga 37: 3.50 -0.08 0.92; In 26: 1.43 -0.17 -3.50; O 71: 0.51 2.91 -2.59; O 100: 0.38 -3.01 1.81; O 96: -1.16 -0.77 3.36; In 5: -1.41 1.94 -3.11; O 81: -3.01 -1.17 -1.98; In 24: -1.47 -3.43 0.99; In 15: -2.38 3.12 0.50", "about_this_form": ["The film doesn't go back once this defect is undone, so its changes include a lasting rearrangement."], "atoms": [{"line": "O 1s of atom 71", "is": "the most changed O within 4 Å", "neighbours_(and_how_many_O_each_metal_has)": "Zn at 1.95 Å (4 O), Ga at 2.07 Å (5 O), In at 2.21 Å (6 O), In at 2.29 Å (6 O)", "from_the_defect_Å": 3.53, "in_the_perfect_film": "Zn at 1.90 Å (4 O), In at 2.04 Å (6 O), In at 2.08 Å (5 O)", "moved_from_there_Å": 0.32, "initial-state_shift_in_r²SCAN_eV": 0.26, "of_which_the_change_from_the_perfect_film_eV": 1.15, "shift_with_the_hole_eV": {"r²SCAN": 0.13, "LAK": 0.15, "HSE06": 0.14}}, {"line": "Ga 2p of atom 33", "is": "the nearest metal to an H on metal", "neighbours": "O at 1.85, 1.85 and 1.86 Å; H at 1.61 Å; nearest metal In at 3.03 Å", "from_the_defect_Å": 1.61, "in_the_perfect_film": "O at 1.82, 1.84, 1.86 and 1.88 Å; nearest metal In at 2.91 Å", "moved_from_there_Å": 0.3, "initial-state_shift_in_r²SCAN_eV": 0.64, "of_which_the_change_from_the_perfect_film_eV": 0.51, "shift_with_the_hole_eV": {"r²SCAN": 0.49, "LAK": 0.51, "HSE06": 0.51}}], "other_atoms_within_4_Å": {"columns": "the atom (and its neighbours), its distance from the defect in Å, its initial-state shift in r²SCAN, and the change in that from the perfect film, in eV", "rows": ["Zn 46 (4 O and 1 H, was 5 O) 1.86 0.40 0.59", "O 124 (Ga2Zn2, was InGaZn2) 2.58 0.80 0.59", "Ga 28 (5 O, was 4 O) 2.77 0.59 0.49", "O 83 (In3Zn) 2.78 0.10 0.24", "O 146 (InGa2) 2.78 0.54 -0.01", "Zn 50 (5 O) 2.79 -0.34 0.20", "O 88 (In2Zn2) 2.83 -0.03 0.11", "O 122 (In2GaZn) 2.86 -0.25 0.17", "O 153 (InGaZn2) 2.95 0.57 0.24", "O 108 (In3) 3.03 -0.13 0.36", "O 86 (In2Zn2, was In2GaZn) 3.04 -0.44 -0.26", "O 101 (InZn3) 3.05 -0.18 0.08", "O 111 (InGa2) 3.09 0.09 -0.15", "In 17 (5 O) 3.11 0.20 -0.04", "Zn 66 (4 O) 3.29 0.36 0.04", "O 90 (In2Ga) 3.32 0.03 0.38", "Ga 37 (4 O) 3.39 -0.23 0.06", "In 26 (5 O) 3.43 0.17 0.07", "O 100 (In2Zn2) 3.53 -0.60 0.02", "O 96 (InZn3) 3.64 0.30 0.13", "In 5 (6 O) 3.74 -0.09 0.56", "O 81 (In3Zn) 3.79 -0.05 0.16", "In 24 (6 O) 3.86 -0.31 0.07", "In 15 (5 O, was 6 O) 3.95 0.29 0.41"]}, "initial-state_shifts_in_r²SCAN_of_the_cell's_90_O": {"mean_change_from_the_perfect_film_of_the_15_within_4_Å_eV": 0.21, "greatest_eV": {"here": 1.2, "at_the_same_sites_in_the_perfect_film": 1.16}, "number_over_+0.8_eV": {"here": 4, "at_the_same_sites_in_the_perfect_film": 4}}, "rough_addition_to_the_shifts_beside_the_defect_if_it_were_alone,_with_no_background_or_free_carriers,_as_a_point_charge_in_the_film's_calculated_static_permittivity_eV": 0.2, "mean_seconds_for_one_hole_on_16_vCPUs,_with_the_last_two_starting_from_r²SCAN's_orbitals": {"the start in PBEsol": 304, "r²SCAN": 634, "LAK": 800, "HSE06": 3308}, "run_times": ["r²SCAN ground state, with core levels and field gradients, in VASP, 2 runs (161 atoms): 564 to 663 s each on 16 vCPUs (AMD EPYC, Intel Xeon).", "single points with a core hole in r²SCAN, then LAK, then HSE06, in VASP, 2 runs (161 atoms): 3,674 to 6,424 s each on 16 vCPUs (AMD EPYC, Intel Xeon).", "LAK ground state, with core levels and field gradients, in VASP (161 atoms): 970 s on 16 vCPUs (AMD EPYC).", "HSE06 ground state, with core levels and field gradients, in VASP (161 atoms): 1,939 s on 16 vCPUs (Intel Xeon)."]}